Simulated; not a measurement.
{"formula": "TlCdCl2F", "space_group": "P2_1/m", "property": "electric field gradients and quadrupole couplings", "method": {"name": "r²SCAN+rVV10", "program": "dft", "known_error": "In our tests on 74 crystals, 83 quadrupole couplings of various elements lay typically 10% from the measured ones, and within 25% four times in five, though small ones can be far off."}, "notes": ["The gradients are for atoms at rest. Vzz is the tensor's principal value of largest size. A coupling is the size of eQVzz/h, for the isotope's tabulated quadrupole moment Q (Stone, IAEA, INDC(NDS)-0833, 2021). A site's number counts its element's sites in the structure's order.", "Spin–orbit coupling is left out, which can move the gradients at and beside Tl. In our tests it moved some heavy elements' by next to nothing, and Bi's in Bi₂Se₃ by over half.", "We haven't compared a gradient at Tl with measurement, so the known error doesn't cover it.", "The remaining notes are on the crystal's structure and ground state.", "Without spin–orbit coupling, the gap in r²SCAN+rVV10 of a halide of Tl or Pb is typically about 10% too narrow."], "values": {"sites": {"Tl": {"Vzz_1e21_V_per_m2": 7.62, "asymmetry": 0.8}, "Cd": {"Vzz_1e21_V_per_m2": 3.39, "asymmetry": 0.35}, "Cl1": {"Vzz_1e21_V_per_m2": -6.45, "asymmetry": 0.76, "Vzz_axis": "at 82° to its shortest bond (to Cd)", "isotope": "35Cl", "quadrupole_coupling_size_MHz": 12.7, "highest_NQR_line_MHz": 6.95}, "Cl2": {"Vzz_1e21_V_per_m2": -2.1, "asymmetry": 0.19, "Vzz_axis": "at 88° to its shortest bond (to Cd)", "isotope": "35Cl", "quadrupole_coupling_size_MHz": 4.15, "highest_NQR_line_MHz": 2.09}, "F": {"Vzz_1e21_V_per_m2": 4.16, "asymmetry": 0.15}}}, "structure": {"cell": {"a": 7.788, "b": 3.897, "c": 8.353, "beta": 107.53}, "sites": [["Tl", "2e", 0.1281, 0.25, 0.3394], ["Cd", "2e", 0.3598, 0.25, 0.8078], ["Cl", "2e", 0.5845, 0.25, 0.3728], ["Cl", "2e", 0.7055, 0.25, -0.0047], ["F", "2e", 0.0815, 0.25, 0.6435]], "relaxed_in": "r²SCAN+rVV10", "starting_structure": "a calculated one from the Alexandria database"}, "ground_state": {"method": "r²SCAN+rVV10", "program": "dft", "energy_above_hull_meV_per_atom": 42, "magnetic_order": "none"}, "notes_on_the_results": {"notes": ["By Löwdin's projections, Cl1's p orbital along the axis of Vzz holds 1.90 electrons, and the two across it 1.85 each on average; Cl2's p orbital along the axis of Vzz holds 1.89 electrons, and the two across it 1.87 each on average. These counts move charge from anions to cations, so they compare only between sites with like neighbours, and to about 0.03 electron. In our tests an imbalance of under 0.2 electron followed the gradient poorly."]}, "run_times": {"this_property": ["r²SCAN+rVV10 single point with electric field gradients (10 atoms, 160 k-points): 9 s on 16 vCPUs (Intel Xeon).", "r²SCAN+rVV10 single point (10 atoms, 160 k-points): 11 s on 16 vCPUs (Intel Xeon).", "Together these used 5.3 vCPU-minutes."]}}